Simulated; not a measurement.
{"formula": "PdAgSn", "space_group": "P4/nmm", "property": "orbital make-up of the electronic states", "method": {"name": "r²SCAN, with Löwdin's projections of the states", "program": "our DFT code", "known_error": "In our tests on 61 crystals, our DFT code and VASP agreed within 0.05 eV on a centre and 1 point on a share nine times in ten, but another choice of orbitals often changes a share by 10 to 60% of itself, and typically moves a centre by 0.1 eV, or by 0.3 for an early metal's d and 0.7 for a metal's p."}, "notes": ["Our DFT code projects the states on free atoms' orbitals, made orthogonal by Löwdin's method, and our own script averages over energy, so counts and shares are approximate.", "A shell's centre is the mean energy of the middle 80% of its filled states, over all its element's atoms, and its marks are the means around their 10% and 90% points. Its count includes its share of the bonds, so a formally empty shell has one too.", "Energies are from the Fermi level, and states are counted down to −12 eV, or −17 for Sn 5s and Sn 5p. A shell may have gaps between its marks, so its centre is a mean and needn't be a level. Weight in a distant band can pull a mark far out, and the centre too.", "Densities of states are of both spins, and are converged to about 5%, except beside narrow peaks and in dips. Those at the Fermi level are averaged over about 0.1 eV, so beside a steep edge they take in its tail.", "The rest of the states lies in shells that aren't named, such as most elements' outer s, or in no orbital, as between the atoms. Most metals' empty p shells aren't projected on, so their neighbours' counts and shares take in part of that weight.", "These states are calculated without spin–orbit coupling, which would split Sn 5p."], "structure": {"origin_choice": 2, "cell": {"a": 3.556, "c": 8.73}, "sites": [["Pd", "2c", 0.25, 0.25, 0.091], ["Ag", "2c", 0.25, 0.25, 0.4254], ["Sn", "2c", 0.25, 0.25, 0.774]], "relaxed_in": "r²SCAN", "starting_structure": "a calculated one from the Alexandria database"}, "values": {"filled_shells": {"Pd 4d": {"electrons_per_atom": 9.4, "centre_eV": -3.06, "lower_mark_eV": -4.8, "upper_mark_eV": -1.7}, "Ag 4d": {"electrons_per_atom": 9.8, "centre_eV": -5.05, "lower_mark_eV": -6.0, "upper_mark_eV": -3.7}, "Sn 5s": {"electrons_per_atom": 1.5, "centre_eV": -7.4, "lower_mark_eV": -9.7, "upper_mark_eV": -1.2}, "Sn 5p": {"electrons_per_atom": 2.7, "centre_eV": -3.6, "lower_mark_eV": -6.6, "upper_mark_eV": -0.7}}, "states_at_the_fermi_level_per_eV_per_atom": 0.35, "mean_states_per_eV_per_atom_in_ranges_from_the_fermi_level": {"−1.5 to 0 eV": 0.42, "−0.3 to 0 eV": 0.36, "0 to 0.3 eV": 0.41, "0 to 1.5 eV": 0.28}, "shares_at_the_fermi_level_percent": {"Sn 5p": 42, "Pd 4d": 20, "Sn 5s": 11, "Ag 4d": 5, "the rest": 21}, "states_at_the_fermi_level_per_eV_per_atom_of_its_element": {"Pd 4d": 0.21, "Ag 4d": 0.051, "Sn 5s": 0.12, "Sn 5p": 0.45}}, "ground_state": {"method": "r²SCAN", "program": "our DFT code", "energy_above_hull_meV_per_atom": 122, "magnetic_order": "none"}, "notes_on_the_results": {"notes": ["Within 1.5 eV of the Fermi level the density of states, per eV and atom and averaged over about 0.1 eV, is highest (0.67) at −1.30 eV. Within 1.5 eV of the Fermi level it is lowest (0.20) at +0.70 eV."]}, "run_times": {"this_property": ["Our DFT code, r²SCAN single point with density of states (6 atoms, 400 k-points, 2,592-point k-mesh for the density of states): 1.7 min on 4 vCPUs (Intel Xeon)."]}}